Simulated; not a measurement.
{"property": "adsorption energy", "adsorbate": "GaEt3", "adsorbate_name": "triethylgallium", "adsorbate_formula": "C6H15Ga", "surface": "bare bixbyite In₂O₃(111)", "series": ["Adsorption of compounds of Ga on bare bixbyite In₂O₃(111), changing the ligands", "Adsorption of GaEt3 on bare oxides, changing the oxide", "Adsorption of GaEt3 on bixbyite In₂O₃(111), changing how the surface is ended"], "definition": "The energy of the slab with one adsorbate, less those of the relaxed clean slab and the free adsorbate, so that a negative one means binding. It has no zero-point, thermal or spin–orbit term.", "method": "Plane-wave PAW DFT, with a dipole correction and Gaussian smearing of 0.01 eV, extrapolated to none. r²SCAN+rVV10 relaxed the slabs at a cutoff of 570 eV with the Γ point. rev-vdW-DF2, RPBE-D3, HSE06-D3 and ωB97M-V are self-consistent single points on those structures, at 510 eV (570 for ωB97M-V). D3 is the dftd3 library's, with zero damping for RPBE and Becke–Johnson damping for HSE06. The free adsorbate is in a box, at Γ, relaxed from a conformer that the learned potential OrbMol chose. The DFT code's cutoffs are the middle of a smooth edge, and its single points have its search for lower electronic states. The slab's runs have no spin, and that with the adsorbate was tested for a magnetic state.", "slab": "The slab was cut from the bulk crystal, with 3 trilayers, of which the lowest is held. Its back is bare and relaxed. Its cell has 72 O and 48 In, and one adsorbate on one side, which is 0.56 per nm².", "search": "The learned potential PET-MAD with D3 and another learned potential proposed poses from 240 starts and 48 further moves. DFT took a few steps in 10 trials, and went on to relax 4. The search was for the whole molecule, and didn't look for its reactions, whose products may lie much lower. Starts were put in contact, so a barrier may lie between the gas and a structure here.", "known_errors": "Against 25 measured energies of small molecules on bare MgO, TiO₂ and ZnO, r²SCAN+rVV10 passed our check. It missed them by 0.12 eV on average (20% of their mean), always binding too strongly, and changes between like cases by 0.08 eV (23%). The other methods' errors in the energies were 9% in rev-vdW-DF2, 17% in RPBE-D3, 24% in HSE06-D3 and 19% in ωB97M-V. None of those adsorbates had Ga, so this case counts as unchecked. In 76 adsorptions of molecules on silicon and, less often, its oxide and nitride, mostly weak ones, the mean differences from our values corrected to CCSD(T) were 8% (0.05 eV) for r²SCAN+rVV10, 10% for rev-vdW-DF2, 12% for ωB97M-V, 15% for RPBE-D3 and 17% for HSE06-D3. In 70 random cases, two searches that were at least as thorough as this one differed by over 0.05 eV in five (by up to 1.2 eV, or about 50%), and in a sixth only one of them found a minimum with the molecule whole. So a lower structure is missed in a few per cent or more. In 25 cases, 1.3 to 2 times the area moved the energy by 0.02 eV on average (1%), and 0.19 at most. In 27 cases on nine crystalline faces, a slab half as thick again moved it by 0.01 eV on average (1%) and 0.08 at most, but on rutile TiO₂(110) the thickness moved it by up to 0.3 eV (12%).", "adsorption_energy_eV": {"r²SCAN+rVV10": -1.88, "rev-vdW-DF2": -1.37, "RPBE-D3": -1.19, "HSE06-D3": -1.93, "ωB97M-V": -1.89}, "agreement": "The 5 functionals agree on the sign. They span 0.74 eV, or 39% of r²SCAN+rVV10's value.", "log10_of_the_desorption_rate_per_s": {"about": "Only an estimate, which takes the binding energy for the barrier. Its prefactor of 1e16 per second is assumed, and could be off by two or three powers of ten. Each 0.1 eV of error in the energy is about another, and r²SCAN+rVV10 mostly binds too strongly, so the true rate is probably higher, and may lie outside the range. A reaction may come first.", "150 °C": {"r²SCAN+rVV10": -6, "range_over_the_functionals": [-7, 2]}, "300 °C": {"r²SCAN+rVV10": -1, "range_over_the_functionals": [-1, 6]}}, "in_r²SCAN+rVV10": {"geometry": {"about": "A bond here is a distance within 0.4 Å of the sum of two covalent radii, or 0.3 Å with H.", "binding": "Its Ga is bonded to 1 O of the surface.", "bonds_to_the_surface": {"adsorbate Ga (which had bonds to 3 C) to surface O (which had bonds to 3 In)": {"ang": [2.01], "bond_index_ICOBI": [0.45]}}, "height_of_its_lowest_C_over_the_outermost_O_ang": 1.38, "its_most_changed_bonds_free_and_adsorbed_ang": {"Ga–C": [[1.971, 2.074], [1.971, 2.025], [1.971, 1.965]], "C–H": [[1.096, 1.109], [1.092, 1.1], [1.092, 1.098], [1.097, 1.102]]}, "angles_free_and_adsorbed_deg": {"at its bonded Ga": [[119.9, 120.0, 120.0], [109.0, 112.3, 120.3]]}, "largest_move_in_the_slab_but_for_H_ang": {"O": 0.13}, "shortest_distance_to_its_periodic_images_ang": 8.1}, "parts_of_the_energy_eV": {"straining_the_slab": 0.17, "straining_the_adsorbate": 0.6, "joining_the_two_in_those_shapes": -2.65}, "rVV10's_term_within_the_whole_eV": -0.67, "bader_charges_e": {"net_on_the_adsorbate's_atoms": 0.0, "at_its_closest_bonds_before_and_after": {"adsorbate Ga (which had bonds to 3 C)": [1.26, 1.39], "surface O (which had bonds to 3 In)": [-1.23, -1.29]}}, "dipole_of_the_free_adsorbate_debye": 0.01, "shift_of_the_vacuum_level_on_adsorption_eV": -0.14, "other_relaxed_structures": [{"binding": "Its Ga is bonded to 1 O of the surface.", "closest_bonds": ["adsorbate Ga (which had bonds to 3 C) to surface O (which had bonds to 3 In), 2.03 Å"], "energy_from_the_same_zero_eV": -1.81}], "structure": {"about": "In Å, from the slab's nearest atom, with z along the outward normal.", "cell_ang": [[14.324, 0.0, 0.0], [-7.162, 12.405, 0.0], [0.0, 0.0, 29.0]], "adsorbate": ["Ga -0.67 0.00 1.90", "C -2.01 2.79 1.91", "C -2.30 1.28 1.85", "H -2.83 3.36 2.36", "H -1.10 3.00 2.48", "H -1.84 3.20 0.91", "H -3.22 1.10 1.28", "H -2.59 0.95 2.86", "C 1.85 -0.38 3.32", "C 0.79 0.68 3.01", "H 2.29 -0.77 2.40", "H 2.67 0.02 3.93", "H 1.42 -1.23 3.87", "H 0.37 1.08 3.94", "H 1.25 1.54 2.50", "C -2.87 -2.04 2.22", "C -1.34 -1.90 2.15", "H -3.26 -1.64 3.16", "H -3.36 -1.45 1.44", "H -3.22 -3.08 2.15", "H -0.95 -2.64 1.43", "H -0.90 -2.26 3.09"], "nearest_atoms_of_the_slab": ["O 0.00 0.00 0.00", "In -0.16 -2.00 -0.65", "In -4.17 -2.15 -0.85", "O -3.52 2.10 -1.03", "In -1.80 0.92 -0.83", "O 3.06 0.11 0.08", "In 0.04 4.40 -0.48", "O -2.28 -1.22 -0.97", "O -1.96 4.89 -1.15", "O 1.55 3.26 0.47", "O -0.36 2.45 -1.35", "In -3.96 4.29 -0.65", "O -0.61 -4.01 -1.16", "O 1.68 -2.92 -0.01", "In 1.53 1.43 -0.66", "In 3.50 -1.88 -0.39", "In -5.63 1.48 -0.88", "O -5.79 -3.22 -0.04", "O -5.74 -0.61 -0.89", "O -3.79 -6.19 0.48", "In -2.05 -5.48 -0.49", "O -5.73 3.39 -0.03", "O -3.50 -4.16 -1.37", "In 1.32 -5.01 -0.40", "O -0.11 6.46 0.11"]}}, "orbital_levels_from_the_vacuum_eV": {"about": "A thin slab's edges differ from a thick crystal's, and may be those of either face. An empty level within 1.2 eV of the vacuum is left out.", "r²SCAN+rVV10": {"clean_slab_over_the_whole_zone": {"highest_filled": -6.5, "lowest_empty": -5.09}, "free_adsorbate": {"highest_filled": -5.84}, "with_the_adsorbate_on_the_mesh": {"highest_filled": -6.04, "lowest_empty": -4.9, "shares_of_those_on_the_adsorbate": [0.92, 0.03]}}, "HSE06": {"clean_slab_over_the_whole_zone": {"highest_filled": -7.18, "lowest_empty": -4.79}, "free_adsorbate": {"highest_filled": -6.43}, "with_the_adsorbate_on_the_mesh": {"highest_filled": -6.58, "lowest_empty": -4.64, "shares_of_those_on_the_adsorbate": [0.93, 0.02]}}}, "runs_below": "They are those on the slab with its adsorbate, and any that ran out of memory. The references' had like inputs, and are left out with their warnings. The first steps were stopped after six on purpose, which the DFT code can call a failure.", "run_times": ["relaxations with a learned potential, and not DFT (142 atoms): 46 s on one shared H100.", "search for poses with the learned potential PET-MAD-S 1.6.0 and D3 (142 atoms): 2,174 s on 16 vCPUs (AMD EPYC).", "r²SCAN+rVV10 first steps from several poses in the DFT code, 3 runs (142 atoms): 241 to 614 s each on 8 vCPUs (AMD EPYC).", "r²SCAN+rVV10 relaxation, 4 runs (142 atoms): 376 to 882 s each on 8 vCPUs (AMD EPYC, Intel Xeon).", "r²SCAN+rVV10 single point, 2 runs (142 atoms): 104 to 195 s each on 16 vCPUs (AMD EPYC).", "rev-vdW-DF2 and RPBE single points (142 atoms): 373 s on 8 vCPUs (Intel Xeon).", "HSE06 single point (142 atoms): 1,430 s on 8 vCPUs (Intel Xeon).", "run in the DFT code that needed more memory: 745 s on 8 vCPUs (AMD EPYC).", "ωB97M-V single point (142 atoms): 1,682 s on 16 vCPUs (Intel Xeon)."]}